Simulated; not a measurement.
{"material": "Ti₂Ga₃ on c-BN(110)", "family": "contacts to nitride semiconductors", "design": {"semiconductor": "c-BN", "face": "(110)", "contact": "Ti2Ga3"}, "name": "Ti₂Ga₃ on c-BN(110)", "semiconductor": "c-BN", "semiconductor_face": "(110)", "contact": "Ti2Ga3", "contact_structure": "relaxed from COD 1522704", "contact_space_group": "P4/m", "spin": "none, so any magnetic order is left out", "terminating_element": null, "segregated_element": null, "method": "Periodic cells of alternating semiconductor and contact, each with two interfaces and its own orientation of the contact, which takes the strain. The learned potential PET-MAD chose each cell's endings and arrangement. Our DFT code then relaxed all but the semiconductor's middle in r²SCAN (PAW, 480 eV). A barrier joins r²SCAN's Fermi level to the bulk's HSE06 band edges through the electrostatic potential in that middle, with spin–orbit coupling in the valence edge. It and the interface energy are means of the cell's two interfaces. The interface energy is against the bulk semiconductor and the strained contact, whose strain energy is the learned potential's, at the chemical potentials given, which are in the middle of any range that is left free, and against the pure element for any added atoms. That with no reservoir has each cell at the potentials that favour it least, of those that the two crystals allow. A relaxation has settled once its forces are under 0.12 eV/Å and the next step promises under 0.03 eV, or once they are under 0.35 eV/Å and two steps have gained under 0.03 eV.", "check_against_measurements": {"summary": "This method failed its comparison with measurements on such contacts. Against published electron barriers of 13 contacts on GaN and AlN, it was 1.16 eV off (root mean square), though studies of n-type and p-type layers differ by more than that among themselves. Within one study, the difference between two contacts was 1.00 eV off, which is worse than the 0.42 eV of predicting none. AlGaN₂, BN, most compounds and interface energies are unchecked. That comparison came before the search was made to favour stoichiometric faces, and a rerun of most of its cases was still worse than predicting none. The calculated gaps of GaN and AlN are 3.15 and 5.61 eV, against a measured 3.43 (Liu et al., MRS Proceedings) and 6.02 (Physical Review B 82, 075208, 2010). So these values are this method's, and aren't known to be a real contact's.", "properties": {}}, "notes": ["every interface is clean and at 0 K; the search lets the outer 3 to 4 Å of each crystal mix, which for a reactive metal can take up most or all of the contact, as that may be only 11 Å thick", "the search is short and can miss the lowest arrangement, and the barriers have no image lowering or band bending", "the k-mesh is shifted to leave out the zone's centre, so states at a band's very edge aren't sampled; a negative barrier means that the Fermi level lies in the band, and its size is rough", "VASP supplied the band edges' small steps from the k-mesh to the true extrema, and the spin–orbit shift", "in choosing the cells, any more or less N than a stoichiometric face has was priced at whichever end of the semiconductor's range of chemical potentials favours it least"], "electron_barrier_eV": 2.65, "hole_barrier_eV": 3.13, "hse06_band_gap_eV": 5.78, "interface_energy_J_per_m2": 3.63, "interface_energy_with_no_reservoir_J_per_m2": 3.84, "values_are": "means over the cells", "cells_without_a_result": 0, "barrier_standard_error_eV": 0.19, "barrier_standard_error_is": "from the 0.27 eV by which such a contact's cells usually scatter", "chemical_potentials_against_the_elements_eV": {"B": -1.32, "N": -1.32, "Ti": -0.64, "Ga": -0.43}, "cells": [{"contact_face": "(111)", "contact_strains_percent": [5.4, 0.3], "area_angstrom2": 55.4, "formula": "B90Ga25N90Ti19", "electron_barrier_eV": 2.75, "hole_barrier_eV": 3.03, "interface_energy_J_per_m2": 3.52, "k_mesh": [4, 4, 1], "largest_force_eV_per_angstrom": 0.207, "relaxation_settled": true, "thickest_mixed_layer_angstrom": 0.0, "contact_atoms": 44, "contact_atoms_over_3.6_angstrom_from_the_semiconductors": 28, "structure_from_the_learned_potential": {"lattice_angstrom": [[-2.555, 7.227, 0.0], [-7.665, 0.0, 0.0], [-1.954, -0.887, 33.003]], "species": ["Ga", "Ti", "Ga", "Ti", "Ga", "Ga", "Ga", "Ti", "Ga", "Ti", "Ga", "Ti", "N", "N", "N", "N", "N", "B", "N", "B", "B", "B", "B", "B", "B", "N", "N", "N", "B", "N", "B", "B", "N", "B", "B", "N", "N", "N", "B", "N", "N", "B", "N", "N", "B", "B", "B", "B", "B", "N", "N", "N", "B", "N", "B", "B", "B", "N", "B", "N", "N", "N", "N", "B", "B", "B", "B", "B", "B", "N", "N", "N", "N", "N", "N", "N", "N", "N", "B", "B", "B", "B", "B", "B", "N", "N", "N", "N", "N", "N", "B", "B", "B", "B", "B", "B", "N", "N", "N", "N", "N", "N", "B", "B", "B", "B", "B", "B", "N", "N", "N", "N", "N", "N", "B", "B", "B", "B", "B", "B", "N", "N", "N", "N", "N", "N", "B", "B", "B", "B", "B", "B", "N", "N", "N", "N", "N", "N", "B", "B", "B", "B", "B", "B", "N", "B", "B", "B", "B", "N", "N", "N", "B", "N", "N", "B", "B", "B", "N", "B", "N", "B", "N", "N", "B", "N", "B", "N", "N", "B", "B", "B", "N", "N", "B", "B", "N", "N", "N", "B", "B", "B", "B", "B", "N", "N", "N", "B", "N", "B", "N", "N", "Ti", "Ti", "Ti", "Ti", "Ga", "Ga", "Ga", "Ga", "Ga", "Ti", "Ga", "Ti", "Ga", "Ti", "Ga", "Ti", "Ga", "Ga", "Ga", "Ti", "Ga", "Ti", "Ga", "Ti", "Ga", "Ti", "Ga", "Ga", "Ga", "Ti", "Ga", "Ti"], "cartesian_positions_angstrom": [[-6.981, 1.387, -14.116], [-7.671, 6.371, -13.803], [-6.058, 3.905, -13.591], [-4.146, 1.869, -13.166], [-5.107, 6.573, -12.968], [-1.36, 1.477, -12.452], [-7.961, 4.722, -11.677], [-2.664, 6.188, -11.608], [-2.688, 3.524, -11.499], [-6.649, 2.332, -11.474], [-5.236, 0.135, -11.314], [-5.125, 4.594, -11.25], [-2.558, 2.631, -9.605], [-5.117, 6.216, -9.582], [-5.126, 2.719, -9.58], [-2.554, 6.317, -9.545], [-7.65, 2.586, -9.544], [-8.952, 5.51, -9.524], [-7.668, 6.34, -9.51], [-3.815, 5.485, -9.493], [-6.409, 5.501, -9.48], [-1.268, 1.924, -9.385], [-6.361, 1.828, -9.38], [-3.857, 1.968, -9.383], [-5.119, 7.193, -8.356], [-8.949, 4.483, -8.349], [-3.846, 0.891, -8.341], [-1.285, 0.863, -8.34], [-7.662, 3.599, -8.31], [-3.824, 4.482, -8.3], [-2.558, 3.619, -8.288], [-7.657, -0.007, -8.297], [-6.41, 4.49, -8.306], [-5.13, 3.626, -8.282], [-5.111, -0.01, -8.263], [-6.372, 0.86, -8.242], [-5.113, 6.313, -7.042], [-2.554, 2.704, -7.029], [-8.943, 5.422, -7.013], [-2.56, 6.321, -7.024], [-7.668, 2.7, -7.02], [-3.831, 5.419, -7.006], [-5.115, 2.711, -7.02], [-7.659, 6.314, -7.011], [-3.835, 1.817, -6.994], [-6.39, 5.409, -7.002], [-1.278, 1.806, -6.994], [-6.39, 1.8, -6.975], [-2.563, -0.007, -5.751], [-3.841, 0.898, -5.755], [-8.95, 4.509, -5.755], [-1.286, 0.893, -5.753], [-2.56, 3.612, -5.736], [-3.832, 4.517, -5.75], [-7.671, -0.009, -5.732], [-7.669, 3.611, -5.738], [-5.106, 3.614, -5.73], [-6.392, 0.891, -5.731], [-5.114, -0.01, -5.731], [-6.388, 4.508, -5.74], [-5.116, 6.322, -4.477], [-2.559, 2.709, -4.473], [-5.108, 2.707, -4.47], [-3.839, 5.419, -4.464], [-8.94, 5.419, -4.467], [-3.832, 1.807, -4.466], [-1.283, 1.807, -4.465], [-6.385, 1.807, -4.46], [-6.392, 5.421, -4.462], [-7.668, 6.325, -4.467], [-7.668, 2.704, -4.472], [-2.558, 6.315, -4.467], [-1.278, 0.903, -3.194], [-8.942, 4.517, -3.194], [-6.387, 0.903, -3.194], [-6.387, 4.517, -3.194], [-3.832, 0.903, -3.194], [-3.832, 4.517, -3.194], [-7.665, 3.613, -3.194], [-5.11, 0.0, -3.194], [-5.11, 3.613, -3.194], [-2.555, 0.0, -3.194], [-2.555, 3.613, -3.194], [0.0, 0.0, -3.194], [-7.665, 2.71, -1.916], [-7.665, 6.323, -1.916], [-5.11, 2.71, -1.916], [-5.11, 6.323, -1.916], [-2.555, 2.71, -1.916], [-2.555, 6.323, -1.916], [-6.387, 5.42, -1.916], [-3.832, 1.807, -1.916], [-3.832, 5.42, -1.916], [-1.278, 1.807, -1.916], [-8.942, 5.42, -1.916], [-6.387, 1.807, -1.916], [-6.387, 4.517, -0.639], [-3.832, 0.903, -0.639], [-3.832, 4.517, -0.639], [-1.278, 0.903, -0.639], [-8.942, 4.517, -0.639], [-6.387, 0.903, -0.639], [-5.11, 7.227, -0.639], [-2.555, 3.613, -0.639], [-2.555, 7.227, -0.639], [-7.665, 3.613, -0.639], [-7.665, 7.227, -0.639], [-5.11, 3.613, -0.639], [-5.11, 6.323, 0.639], [-2.555, 2.71, 0.639], [-2.555, 6.323, 0.639], [-7.665, 2.71, 0.639], [-7.665, 6.323, 0.639], [-5.11, 2.71, 0.639], [-1.278, 1.807, 0.639], [-8.942, 5.42, 0.639], [-6.387, 1.807, 0.639], [-6.387, 5.42, 0.639], [-3.832, 1.807, 0.639], [-3.832, 5.42, 0.639], [-1.278, 0.903, 1.916], [-8.942, 4.517, 1.916], [-6.387, 0.903, 1.916], [-6.387, 4.517, 1.916], [-3.832, 0.903, 1.916], [-3.832, 4.517, 1.916], [-7.665, 3.613, 1.916], [-5.11, 0.0, 1.916], [-5.11, 3.613, 1.916], [-2.555, 0.0, 1.916], [-2.555, 3.613, 1.916], [0.0, 0.0, 1.916], [-7.665, 2.71, 3.194], [-7.665, 6.323, 3.194], [-5.11, 2.71, 3.194], [-5.11, 6.323, 3.194], [-2.555, 2.71, 3.194], [-2.555, 6.323, 3.194], [-6.387, 5.42, 3.194], [-3.832, 1.807, 3.194], [-3.832, 5.42, 3.194], [-1.278, 1.807, 3.194], [-8.942, 5.42, 3.194], [-6.387, 1.807, 3.194], [-6.394, 0.893, 4.462], [-2.554, 3.621, 4.45], [-7.665, -0.013, 4.461], [-5.116, -0.009, 4.459], [-7.663, 3.616, 4.461], [-8.943, 4.514, 4.47], [-3.836, 4.514, 4.476], [-1.274, 0.892, 4.478], [-5.109, 3.612, 4.46], [-6.383, 4.509, 4.481], [-3.834, 0.887, 4.478], [-2.551, -0.009, 4.48], [-6.391, 1.8, 5.713], [-1.27, 1.809, 5.717], [-7.659, 6.315, 5.734], [-8.935, 5.418, 5.723], [-2.555, 2.703, 5.733], [-3.837, 1.809, 5.722], [-7.663, 2.705, 5.739], [-2.559, 6.308, 5.744], [-3.844, 5.421, 5.742], [-5.115, 2.705, 5.736], [-6.389, 5.414, 5.754], [-5.12, 6.32, 5.775], [-6.396, 0.856, 6.975], [-2.562, 3.619, 6.975], [-7.659, -0.032, 7.009], [-5.115, -0.007, 7.008], [-8.936, 4.476, 7.019], [-3.84, 4.49, 7.033], [-7.644, 3.601, 7.03], [-5.135, 3.612, 7.03], [-6.399, 4.506, 7.07], [-3.829, 0.886, 7.063], [-1.275, 0.869, 7.076], [-2.559, -0.014, 7.083], [-1.247, 1.964, 8.094], [-3.851, 1.95, 8.111], [-8.914, 5.495, 8.174], [-6.407, 1.772, 8.175], [-7.708, 6.348, 8.246], [-5.132, 2.643, 8.257], [-7.641, 2.648, 8.279], [-3.844, 5.469, 8.277], [-2.539, 6.28, 8.305], [-6.423, 5.51, 8.32], [-2.548, 2.653, 8.327], [-5.121, 6.286, 8.353], [-2.44, 4.274, 9.744], [-9.11, 7.088, 9.933], [-6.117, 2.719, 10.116], [-4.964, 5.745, 10.386], [-7.539, 4.902, 10.381], [-4.299, 0.714, 10.948], [-1.605, 1.0, 11.231], [-3.755, 3.276, 11.602], [-2.677, 5.779, 11.955], [-8.644, 3.35, 12.225], [-6.612, 1.19, 12.396], [-7.718, 6.081, 12.862], [-5.874, 3.753, 13.034], [-3.831, 1.441, 13.466], [-4.912, 6.24, 13.563], [-3.071, 4.112, 14.13], [-1.295, 1.645, 14.255], [-9.796, 6.548, 14.547], [-8.012, 4.16, 14.783], [-6.269, 1.731, 15.062], [-6.986, 6.786, 15.362], [-5.472, 4.451, 15.769], [-3.549, 2.163, 16.091], [-4.191, 7.013, 16.2], [-2.695, 4.653, 16.728], [-8.495, 2.518, 16.89], [-6.752, 0.152, 17.246], [-7.545, 4.948, 17.451], [-5.716, 2.587, 17.728], [-4.028, 0.154, 17.916], [-4.71, 5.18, 18.418], [-3.179, 2.749, 18.882]]}, "structure_relaxed_in_r2scan": {"lattice_angstrom": [[-2.555, 7.227, 0.0], [-7.665, 0.0, 0.0], [-1.912, -0.889, 32.934]], "species": ["Ga", "Ti", "Ga", "Ti", "Ga", "Ga", "Ga", "Ti", "Ga", "Ti", "Ga", "Ti", "N", "N", "N", "N", "N", "B", "N", "B", "B", "B", "B", "B", "B", "N", "N", "N", "B", "N", "B", "B", "N", "B", "B", "N", "N", "N", "B", "N", "N", "B", "N", "N", "B", "B", "B", "B", "B", "N", "N", "N", "B", "N", "B", "B", "B", "N", "B", "N", "N", "N", "N", "B", "B", "B", "B", "B", "B", "N", "N", "N", "N", "N", "N", "N", "N", "N", "B", "B", "B", "B", "B", "B", "N", "N", "N", "N", "N", "N", "B", "B", "B", "B", "B", "B", "N", "N", "N", "N", "N", "N", "B", "B", "B", "B", "B", "B", "N", "N", "N", "N", "N", "N", "B", "B", "B", "B", "B", "B", "N", "N", "N", "N", "N", "N", "B", "B", "B", "B", "B", "B", "N", "N", "N", "N", "N", "N", "B", "B", "B", "B", "B", "B", "N", "B", "B", "B", "B", "N", "N", "N", "B", "N", "N", "B", "B", "B", "N", "B", "N", "B", "N", "N", "B", "N", "B", "N", "N", "B", "B", "B", "N", "N", "B", "B", "N", "N", "N", "B", "B", "B", "B", "B", "N", "N", "N", "B", "N", "B", "N", "N", "Ti", "Ti", "Ti", "Ti", "Ga", "Ga", "Ga", "Ga", "Ga", "Ti", "Ga", "Ti", "Ga", "Ti", "Ga", "Ti", "Ga", "Ga", "Ga", "Ti", "Ga", "Ti", "Ga", "Ti", "Ga", "Ti", "Ga", "Ga", "Ga", "Ti", "Ga", "Ti"], "cartesian_positions_angstrom": [[-7.005, 1.463, -14.078], [-7.717, 6.44, -13.773], [-6.091, 4.002, -13.548], [-4.149, 1.919, -13.106], [-5.123, 6.646, -12.939], [-1.406, 1.551, -12.383], [-8.018, 4.799, -11.682], [-2.669, 6.307, -11.598], [-2.727, 3.589, -11.457], [-6.708, 2.415, -11.48], [-5.229, 0.255, -11.22], [-5.122, 4.727, -11.196], [-2.549, 2.655, -9.602], [-5.122, 6.224, -9.576], [-5.127, 2.752, -9.567], [-2.548, 6.33, -9.536], [-7.649, 2.627, -9.541], [-8.941, 5.532, -9.54], [-7.665, 6.36, -9.503], [-3.804, 5.509, -9.498], [-6.426, 5.522, -9.468], [-1.257, 1.926, -9.427], [-6.363, 1.833, -9.439], [-3.862, 1.965, -9.447], [-5.117, 7.213, -8.363], [-8.94, 4.51, -8.343], [-3.836, 0.915, -8.335], [-1.285, 0.885, -8.337], [-7.66, 3.62, -8.335], [-3.816, 4.506, -8.301], [-2.548, 3.632, -8.318], [-7.656, 0.017, -8.316], [-6.407, 4.513, -8.295], [-5.122, 3.644, -8.308], [-5.111, 0.019, -8.277], [-6.376, 0.895, -8.259], [-5.113, 6.33, -7.034], [-2.551, 2.715, -7.029], [-8.944, 5.43, -7.03], [-2.557, 6.33, -7.022], [-7.669, 2.715, -7.022], [-3.83, 5.428, -7.022], [-5.111, 2.722, -7.015], [-7.664, 6.33, -7.006], [-3.832, 1.824, -7.017], [-6.393, 5.428, -7.014], [-1.277, 1.818, -7.016], [-6.389, 1.816, -7.0], [-2.556, 0.002, -5.754], [-3.833, 0.909, -5.754], [-8.946, 4.521, -5.754], [-1.28, 0.906, -5.757], [-2.556, 3.62, -5.748], [-3.834, 4.521, -5.746], [-7.665, 0.003, -5.746], [-7.67, 3.616, -5.746], [-5.111, 3.619, -5.741], [-6.388, 0.908, -5.734], [-5.112, 0.002, -5.738], [-6.39, 4.519, -5.747], [-5.11, 6.323, -4.474], [-2.557, 2.712, -4.474], [-5.111, 2.711, -4.468], [-3.832, 5.421, -4.469], [-8.941, 5.423, -4.469], [-3.834, 1.809, -4.469], [-1.282, 1.807, -4.47], [-6.391, 1.809, -4.463], [-6.388, 5.419, -4.469], [-7.663, 6.325, -4.467], [-7.671, 2.71, -4.469], [-2.555, 6.324, -4.471], [-1.278, 0.903, -3.194], [-8.942, 4.517, -3.194], [-6.387, 0.903, -3.194], [-6.387, 4.517, -3.194], [-3.832, 0.903, -3.194], [-3.832, 4.517, -3.194], [-7.665, 3.613, -3.194], [-5.11, 0.0, -3.194], [-5.11, 3.613, -3.194], [-2.555, 0.0, -3.194], [-2.555, 3.613, -3.194], [0.0, 0.0, -3.194], [-7.665, 2.71, -1.916], [-7.665, 6.323, -1.916], [-5.11, 2.71, -1.916], [-5.11, 6.323, -1.916], [-2.555, 2.71, -1.916], [-2.555, 6.323, -1.916], [-6.387, 5.42, -1.916], [-3.832, 1.807, -1.916], [-3.832, 5.42, -1.916], [-1.278, 1.807, -1.916], [-8.942, 5.42, -1.916], [-6.387, 1.807, -1.916], [-6.387, 4.517, -0.639], [-3.832, 0.903, -0.639], [-3.832, 4.517, -0.639], [-1.278, 0.903, -0.639], [-8.942, 4.517, -0.639], [-6.387, 0.903, -0.639], [-5.11, 7.227, -0.639], [-2.555, 3.613, -0.639], [-2.555, 7.227, -0.639], [-7.665, 3.613, -0.639], [-7.665, 7.227, -0.639], [-5.11, 3.613, -0.639], [-5.11, 6.323, 0.639], [-2.555, 2.71, 0.639], [-2.555, 6.323, 0.639], [-7.665, 2.71, 0.639], [-7.665, 6.323, 0.639], [-5.11, 2.71, 0.639], [-1.278, 1.807, 0.639], [-8.942, 5.42, 0.639], [-6.387, 1.807, 0.639], [-6.387, 5.42, 0.639], [-3.832, 1.807, 0.639], [-3.832, 5.42, 0.639], [-1.278, 0.903, 1.916], [-8.942, 4.517, 1.916], [-6.387, 0.903, 1.916], [-6.387, 4.517, 1.916], [-3.832, 0.903, 1.916], [-3.832, 4.517, 1.916], [-7.665, 3.613, 1.916], [-5.11, 0.0, 1.916], [-5.11, 3.613, 1.916], [-2.555, 0.0, 1.916], [-2.555, 3.613, 1.916], [0.0, 0.0, 1.916], [-7.665, 2.71, 3.194], [-7.665, 6.323, 3.194], [-5.11, 2.71, 3.194], [-5.11, 6.323, 3.194], [-2.555, 2.71, 3.194], [-2.555, 6.323, 3.194], [-6.387, 5.42, 3.194], [-3.832, 1.807, 3.194], [-3.832, 5.42, 3.194], [-1.278, 1.807, 3.194], [-8.942, 5.42, 3.194], [-6.387, 1.807, 3.194], [-6.386, 0.906, 4.464], [-2.557, 3.62, 4.464], [-7.659, -0.003, 4.47], [-5.111, -0.003, 4.465], [-7.662, 3.615, 4.47], [-8.942, 4.519, 4.471], [-3.836, 4.521, 4.475], [-1.274, 0.9, 4.476], [-5.11, 3.613, 4.472], [-6.384, 4.518, 4.477], [-3.831, 0.899, 4.472], [-2.554, -0.004, 4.485], [-6.386, 1.81, 5.734], [-1.27, 1.814, 5.73], [-7.658, 6.323, 5.729], [-8.936, 5.425, 5.74], [-2.553, 2.71, 5.738], [-3.835, 1.817, 5.733], [-7.662, 2.712, 5.739], [-2.555, 6.318, 5.744], [-3.836, 5.426, 5.758], [-5.109, 2.717, 5.743], [-6.386, 5.425, 5.763], [-5.11, 6.328, 5.774], [-6.386, 0.868, 6.979], [-2.56, 3.626, 7.002], [-7.649, -0.018, 7.032], [-5.105, 0.014, 7.011], [-8.933, 4.489, 7.029], [-3.831, 4.508, 7.039], [-7.643, 3.611, 7.055], [-5.125, 3.634, 7.053], [-6.394, 4.52, 7.063], [-3.823, 0.906, 7.044], [-1.272, 0.886, 7.063], [-2.556, 0.004, 7.101], [-1.251, 1.97, 8.1], [-3.858, 1.929, 8.165], [-8.868, 5.515, 8.198], [-6.401, 1.778, 8.201], [-7.679, 6.37, 8.227], [-5.129, 2.664, 8.238], [-7.645, 2.648, 8.269], [-3.849, 5.492, 8.299], [-2.517, 6.29, 8.291], [-6.407, 5.52, 8.305], [-2.551, 2.661, 8.308], [-5.113, 6.301, 8.346], [-2.452, 4.31, 9.624], [-9.059, 7.143, 9.925], [-6.023, 2.828, 10.093], [-4.976, 5.804, 10.413], [-7.582, 4.911, 10.344], [-4.18, 0.82, 10.843], [-1.557, 0.959, 11.285], [-3.66, 3.35, 11.585], [-2.598, 5.781, 11.921], [-8.585, 3.334, 12.184], [-6.509, 1.242, 12.329], [-7.648, 6.131, 12.82], [-5.782, 3.801, 12.984], [-3.801, 1.492, 13.436], [-4.867, 6.275, 13.527], [-3.01, 4.142, 14.124], [-1.259, 1.685, 14.226], [-9.748, 6.581, 14.521], [-7.95, 4.183, 14.719], [-6.246, 1.773, 15.019], [-6.941, 6.844, 15.33], [-5.441, 4.512, 15.732], [-3.542, 2.215, 16.054], [-4.171, 7.059, 16.172], [-2.702, 4.711, 16.692], [-8.476, 2.604, 16.831], [-6.728, 0.224, 17.218], [-7.528, 5.012, 17.405], [-5.68, 2.629, 17.695], [-4.003, 0.195, 17.889], [-4.717, 5.249, 18.382], [-3.138, 2.797, 18.847]]}}, {"contact_face": "(111)", "contact_strains_percent": [5.4, 0.3], "area_angstrom2": 55.4, "formula": "B96Ga25N96Ti19", "electron_barrier_eV": 2.55, "hole_barrier_eV": 3.23, "interface_energy_J_per_m2": 3.74, "rough_electron_barriers_at_the_semiconductors_upper_and_lower_faces_from_the_field_in_its_middle_eV": [2.72, 2.39], "k_mesh": [4, 4, 1], "largest_force_eV_per_angstrom": 0.139, "relaxation_settled": true, "thickest_mixed_layer_angstrom": 0.0, "contact_atoms": 44, "contact_atoms_over_3.6_angstrom_from_the_semiconductors": 28, "structure_from_the_learned_potential": {"lattice_angstrom": [[2.555, 7.227, 0.0], [-7.665, 0.0, 0.0], [-1.199, 0.822, 34.239]], "species": ["Ga", "Ti", "Ga", "Ti", "Ga", "Ga", "Ga", "Ti", "Ga", "Ti", "Ga", "Ti", "N", "N", "N", "B", "N", "N", "B", "N", "B", "B", "B", "B", "B", "N", "N", "N", "B", "N", "B", "N", "B", "N", "B", "B", "N", "N", "N", "N", "N", "B", "B", "N", "B", "B", "B", "B", "B", "N", "N", "B", "B", "N", "B", "N", "B", "N", "B", "N", "B", "N", "B", "N", "N", "B", "N", "B", "N", "B", "N", "B", "N", "N", "N", "N", "N", "N", "B", "B", "B", "B", "B", "B", "N", "N", "N", "N", "N", "N", "B", "B", "B", "B", "B", "B", "N", "N", "N", "N", "N", "N", "B", "B", "B", "B", "B", "B", "N", "N", "N", "N", "N", "N", "B", "B", "B", "B", "B", "B", "N", "N", "N", "N", "N", "N", "B", "B", "B", "B", "B", "B", "N", "N", "N", "N", "N", "N", "B", "B", "B", "B", "B", "B", "B", "N", "N", "N", "B", "B", "N", "B", "N", "B", "B", "N", "B", "N", "B", "N", "N", "N", "B", "N", "B", "N", "B", "B", "B", "N", "B", "B", "B", "B", "N", "B", "N", "N", "N", "N", "B", "B", "N", "B", "N", "N", "B", "N", "N", "B", "B", "N", "B", "B", "B", "N", "B", "N", "B", "B", "N", "N", "N", "N", "Ti", "Ti", "Ti", "Ti", "Ga", "Ga", "Ga", "Ga", "Ga", "Ti", "Ga", "Ti", "Ga", "Ti", "Ga", "Ti", "Ga", "Ga", "Ga", "Ti", "Ga", "Ti", "Ga", "Ti", "Ga", "Ti", "Ga", "Ga", "Ga", "Ti", "Ga", "Ti"], "cartesian_positions_angstrom": [[-0.85, 1.939, -14.121], [-3.606, 0.821, -13.757], [-6.433, 0.269, -13.663], [1.328, 6.293, -13.306], [-1.621, 5.55, -12.824], [-4.476, 4.559, -12.48], [0.226, 3.872, -12.481], [-2.436, 2.947, -11.716], [-5.145, 1.95, -11.696], [-0.138, 1.457, -11.512], [-2.488, 0.203, -11.316], [-3.577, 6.65, -11.285], [-0.003, 6.258, -9.603], [-0.003, 2.586, -9.595], [-5.078, 6.275, -9.57], [-6.372, 1.818, -9.545], [-2.584, 2.718, -9.539], [-5.104, 2.659, -9.53], [-1.322, 1.864, -9.524], [-2.555, 6.248, -9.511], [-3.841, 1.952, -9.396], [1.302, 5.593, -9.363], [-1.278, 5.564, -9.342], [-3.832, 5.496, -9.343], [0.01, 3.57, -8.372], [1.283, 4.493, -8.365], [-1.269, 4.48, -8.34], [-3.825, 0.872, -8.319], [-5.113, 3.602, -8.313], [-1.294, 0.868, -8.307], [-2.559, 3.616, -8.291], [-6.381, 0.857, -8.301], [0.004, 0.005, -8.277], [-3.841, 4.48, -8.283], [-2.552, 0.009, -8.25], [-5.114, -0.003, -8.262], [0.003, 2.693, -7.047], [-0.003, 6.305, -7.011], [-2.551, 2.702, -7.023], [-5.117, 2.703, -7.023], [-5.112, 6.307, -7.016], [-1.276, 1.798, -7.004], [-6.385, 1.793, -7.015], [-2.549, 6.31, -7.008], [1.277, 5.416, -6.989], [-1.274, 5.413, -6.983], [-3.834, 1.816, -6.989], [-3.832, 5.409, -6.97], [-0.002, 3.598, -5.748], [1.275, 4.498, -5.756], [-1.276, 4.502, -5.752], [-5.111, 3.601, -5.732], [-0.003, -0.005, -5.728], [-1.278, 0.891, -5.747], [-2.552, 3.602, -5.733], [-3.831, 0.894, -5.748], [-2.552, -0.003, -5.721], [-6.393, 0.895, -5.745], [-5.112, -0.004, -5.726], [-3.834, 4.5, -5.733], [-1.279, 1.804, -4.463], [-0.004, 6.318, -4.468], [1.275, 5.416, -4.46], [-5.112, 6.318, -4.47], [-0.002, 2.706, -4.475], [-6.388, 1.806, -4.458], [-5.11, 2.707, -4.47], [-1.279, 5.414, -4.458], [-2.557, 2.709, -4.468], [-3.832, 1.805, -4.457], [-2.553, 6.324, -4.466], [-3.83, 5.418, -4.453], [-1.278, 4.517, -3.194], [-3.832, 0.903, -3.194], [1.278, 4.517, -3.194], [-1.278, 0.903, -3.194], [-3.832, 4.517, -3.194], [-6.387, 0.903, -3.194], [-2.555, 0.0, -3.194], [-2.555, 3.613, -3.194], [-7.665, 0.0, -3.194], [0.0, 3.613, -3.194], [-5.11, 0.0, -3.194], [-5.11, 3.613, -3.194], [0.0, 6.323, -1.916], [-2.555, 2.71, -1.916], [-5.11, 6.323, -1.916], [0.0, 2.71, -1.916], [-2.555, 6.323, -1.916], [-5.11, 2.71, -1.916], [-1.278, 1.807, -1.916], [-1.278, 5.42, -1.916], [-6.387, 1.807, -1.916], [1.278, 5.42, -1.916], [-3.832, 1.807, -1.916], [-3.832, 5.42, -1.916], [-1.278, 0.903, -0.639], [-1.278, 4.517, -0.639], [-6.387, 0.903, -0.639], [1.278, 4.517, -0.639], [-3.832, 0.903, -0.639], [-3.832, 4.517, -0.639], [0.0, 3.613, -0.639], [0.0, 7.227, -0.639], [-5.11, 3.613, -0.639], [-5.11, 7.227, -0.639], [-2.555, 3.613, -0.639], [-2.555, 7.227, -0.639], [0.0, 2.71, 0.639], [0.0, 6.323, 0.639], [-5.11, 2.71, 0.639], [-5.11, 6.323, 0.639], [-2.555, 2.71, 0.639], [-2.555, 6.323, 0.639], [1.278, 5.42, 0.639], [-1.278, 1.807, 0.639], [-3.832, 5.42, 0.639], [-6.387, 1.807, 0.639], [-1.278, 5.42, 0.639], [-3.832, 1.807, 0.639], [1.278, 4.517, 1.916], [-1.278, 0.903, 1.916], [-3.832, 4.517, 1.916], [-6.387, 0.903, 1.916], [-1.278, 4.517, 1.916], [-3.832, 0.903, 1.916], [-7.665, 0.0, 1.916], [0.0, 3.613, 1.916], [-5.11, 0.0, 1.916], [-5.11, 3.613, 1.916], [-2.555, 0.0, 1.916], [-2.555, 3.613, 1.916], [-5.11, 6.323, 3.194], [0.0, 2.71, 3.194], [-2.555, 6.323, 3.194], [-5.11, 2.71, 3.194], [0.0, 6.323, 3.194], [-2.555, 2.71, 3.194], [-6.387, 1.807, 3.194], [1.278, 5.42, 3.194], [-3.832, 1.807, 3.194], [-3.832, 5.42, 3.194], [-1.278, 1.807, 3.194], [-1.278, 5.42, 3.194], [-5.105, -0.001, 4.454], [-6.384, 0.901, 4.464], [-3.829, 0.903, 4.465], [1.28, 4.514, 4.466], [-5.106, 3.61, 4.463], [-2.552, -0.004, 4.465], [-1.27, 4.514, 4.466], [-2.548, 3.611, 4.464], [-3.828, 4.513, 4.468], [0.002, 0.0, 4.461], [0.005, 3.609, 4.462], [-1.277, 0.902, 4.472], [-6.384, 1.802, 5.724], [-5.108, 2.699, 5.742], [-3.826, 1.805, 5.726], [-2.555, 6.314, 5.742], [-2.545, 2.695, 5.746], [0.002, 6.309, 5.748], [1.286, 5.412, 5.734], [-5.103, 6.314, 5.746], [-1.278, 5.41, 5.734], [0.0, 2.696, 5.751], [-3.829, 5.406, 5.739], [-1.272, 1.791, 5.746], [-5.113, -0.002, 6.978], [-6.388, 0.9, 7.003], [-5.108, 3.609, 7.004], [-0.001, 3.615, 6.994], [-2.56, -0.009, 7.007], [-2.551, 3.599, 7.007], [-3.84, 0.895, 7.008], [-7.659, -0.008, 7.009], [1.278, 4.511, 7.021], [-1.279, 4.502, 7.022], [-3.83, 4.5, 7.022], [-1.274, 0.887, 7.046], [-6.375, 1.815, 8.261], [-3.833, 1.819, 8.268], [-5.111, 2.696, 8.288], [1.286, 5.415, 8.296], [-0.016, 6.285, 8.298], [-2.547, 2.662, 8.307], [-1.283, 5.389, 8.31], [-2.55, 6.281, 8.324], [-5.102, 6.305, 8.322], [-3.835, 5.393, 8.317], [-1.281, 1.781, 8.325], [0.003, 2.681, 8.352], [-5.107, 0.124, 9.329], [-0.001, 3.817, 9.363], [-2.579, 0.006, 9.484], [-6.352, 0.87, 9.503], [0.026, 0.07, 9.53], [-3.814, 4.448, 9.529], [-2.539, 3.615, 9.533], [-5.114, 3.649, 9.553], [-3.855, 0.877, 9.551], [-1.278, 4.454, 9.567], [1.264, 4.527, 9.593], [-1.304, 0.801, 9.648], [-5.334, 1.703, 11.157], [1.323, 6.145, 11.302], [-2.63, 1.452, 11.298], [-3.784, 4.015, 11.472], [-1.232, 5.972, 11.745], [-3.928, 6.645, 11.878], [1.36, 3.759, 12.627], [-1.437, 3.285, 12.72], [-4.214, 2.221, 13.383], [0.425, 1.443, 13.423], [-2.113, 0.316, 13.626], [-2.355, 6.992, 14.062], [-5.149, 5.842, 14.138], [-0.224, 4.932, 14.399], [-3.04, 4.264, 14.824], [-5.692, 3.226, 15.35], [-0.915, 2.438, 15.487], [-3.718, 1.483, 15.843], [-6.571, 0.65, 15.985], [0.829, 7.012, 16.221], [-1.808, 5.994, 16.526], [-4.534, 5.366, 16.95], [0.272, 4.337, 17.204], [-2.575, 3.313, 17.428], [-5.291, 2.673, 17.941], [-0.287, 1.651, 18.086], [-3.102, 0.793, 18.448], [-3.406, 7.15, 18.682], [1.432, 6.225, 18.846], [-1.439, 5.441, 19.114], [-4.091, 4.397, 19.608], [0.778, 3.759, 20.005]]}, "structure_relaxed_in_r2scan": {"lattice_angstrom": [[2.555, 7.227, 0.0], [-7.665, 0.0, 0.0], [-1.292, 0.77, 34.148]], "species": ["Ga", "Ti", "Ga", "Ti", "Ga", "Ga", "Ga", "Ti", "Ga", "Ti", "Ga", "Ti", "N", "N", "N", "B", "N", "N", "B", "N", "B", "B", "B", "B", "B", "N", "N", "N", "B", "N", "B", "N", "B", "N", "B", "B", "N", "N", "N", "N", "N", "B", "B", "N", "B", "B", "B", "B", "B", "N", "N", "B", "B", "N", "B", "N", "B", "N", "B", "N", "B", "N", "B", "N", "N", "B", "N", "B", "N", "B", "N", "B", "N", "N", "N", "N", "N", "N", "B", "B", "B", "B", "B", "B", "N", "N", "N", "N", "N", "N", "B", "B", "B", "B", "B", "B", "N", "N", "N", "N", "N", "N", "B", "B", "B", "B", "B", "B", "N", "N", "N", "N", "N", "N", "B", "B", "B", "B", "B", "B", "N", "N", "N", "N", "N", "N", "B", "B", "B", "B", "B", "B", "N", "N", "N", "N", "N", "N", "B", "B", "B", "B", "B", "B", "B", "N", "N", "N", "B", "B", "N", "B", "N", "B", "B", "N", "B", "N", "B", "N", "N", "N", "B", "N", "B", "N", "B", "B", "B", "N", "B", "B", "B", "B", "N", "B", "N", "N", "N", "N", "B", "B", "N", "B", "N", "N", "B", "N", "N", "B", "B", "N", "B", "B", "B", "N", "B", "N", "B", "B", "N", "N", "N", "N", "Ti", "Ti", "Ti", "Ti", "Ga", "Ga", "Ga", "Ga", "Ga", "Ti", "Ga", "Ti", "Ga", "Ti", "Ga", "Ti", "Ga", "Ga", "Ga", "Ti", "Ga", "Ti", "Ga", "Ti", "Ga", "Ti", "Ga", "Ga", "Ga", "Ti", "Ga", "Ti"], "cartesian_positions_angstrom": [[-0.741, 2.129, -14.124], [-3.479, 0.988, -13.721], [-6.314, 0.416, -13.616], [1.441, 6.472, -13.238], [-1.589, 5.714, -12.776], [-4.499, 4.693, -12.3], [0.279, 4.087, -12.425], [-2.365, 3.176, -11.714], [-5.072, 2.103, -11.666], [-0.11, 1.627, -11.529], [-2.441, 0.298, -11.251], [-3.559, 6.786, -11.236], [0.003, 6.294, -9.594], [-0.002, 2.612, -9.592], [-5.079, 6.289, -9.535], [-6.373, 1.826, -9.56], [-2.57, 2.746, -9.55], [-5.108, 2.671, -9.542], [-1.328, 1.874, -9.555], [-2.555, 6.275, -9.493], [-3.829, 1.955, -9.452], [1.305, 5.6, -9.382], [-1.283, 5.571, -9.388], [-3.838, 5.476, -9.415], [0.001, 3.586, -8.389], [1.275, 4.51, -8.353], [-1.266, 4.506, -8.336], [-3.824, 0.898, -8.316], [-5.109, 3.61, -8.341], [-1.294, 0.887, -8.309], [-2.558, 3.628, -8.32], [-6.383, 0.878, -8.296], [0.005, 0.019, -8.302], [-3.836, 4.492, -8.289], [-2.553, 0.024, -8.283], [-5.114, 0.015, -8.286], [0.002, 2.709, -7.046], [-0.001, 6.32, -7.017], [-2.551, 2.714, -7.022], [-5.113, 2.709, -7.027], [-5.114, 6.319, -7.011], [-1.276, 1.81, -7.032], [-6.389, 1.805, -7.029], [-2.55, 6.319, -7.006], [1.278, 5.423, -7.005], [-1.274, 5.422, -7.003], [-3.83, 1.819, -7.013], [-3.835, 5.418, -7.002], [0.002, 3.605, -5.762], [1.277, 4.512, -5.752], [-1.275, 4.51, -5.75], [-5.111, 3.605, -5.751], [-0.001, -0.001, -5.741], [-1.276, 0.904, -5.746], [-2.555, 3.609, -5.747], [-3.832, 0.903, -5.744], [-2.553, 0.005, -5.74], [-6.39, 0.901, -5.744], [-5.112, -0.0, -5.74], [-3.834, 4.512, -5.74], [-1.278, 1.807, -4.47], [-0.002, 6.323, -4.47], [1.276, 5.421, -4.468], [-5.11, 6.321, -4.466], [-0.001, 2.709, -4.475], [-6.389, 1.806, -4.47], [-5.111, 2.71, -4.469], [-1.278, 5.418, -4.468], [-2.555, 2.711, -4.469], [-3.833, 1.809, -4.468], [-2.554, 6.324, -4.467], [-3.832, 5.419, -4.465], [-1.278, 4.517, -3.194], [-3.832, 0.903, -3.194], [1.278, 4.517, -3.194], [-1.278, 0.903, -3.194], [-3.832, 4.517, -3.194], [-6.387, 0.903, -3.194], [-2.555, 0.0, -3.194], [-2.555, 3.613, -3.194], [-7.665, 0.0, -3.194], [0.0, 3.613, -3.194], [-5.11, 0.0, -3.194], [-5.11, 3.613, -3.194], [0.0, 6.323, -1.916], [-2.555, 2.71, -1.916], [-5.11, 6.323, -1.916], [0.0, 2.71, -1.916], [-2.555, 6.323, -1.916], [-5.11, 2.71, -1.916], [-1.278, 1.807, -1.916], [-1.278, 5.42, -1.916], [-6.387, 1.807, -1.916], [1.278, 5.42, -1.916], [-3.832, 1.807, -1.916], [-3.832, 5.42, -1.916], [-1.278, 0.903, -0.639], [-1.278, 4.517, -0.639], [-6.387, 0.903, -0.639], [1.278, 4.517, -0.639], [-3.832, 0.903, -0.639], [-3.832, 4.517, -0.639], [0.0, 3.613, -0.639], [0.0, 7.227, -0.639], [-5.11, 3.613, -0.639], [-5.11, 7.227, -0.639], [-2.555, 3.613, -0.639], [-2.555, 7.227, -0.639], [0.0, 2.71, 0.639], [0.0, 6.323, 0.639], [-5.11, 2.71, 0.639], [-5.11, 6.323, 0.639], [-2.555, 2.71, 0.639], [-2.555, 6.323, 0.639], [1.278, 5.42, 0.639], [-1.278, 1.807, 0.639], [-3.832, 5.42, 0.639], [-6.387, 1.807, 0.639], [-1.278, 5.42, 0.639], [-3.832, 1.807, 0.639], [1.278, 4.517, 1.916], [-1.278, 0.903, 1.916], [-3.832, 4.517, 1.916], [-6.387, 0.903, 1.916], [-1.278, 4.517, 1.916], [-3.832, 0.903, 1.916], [-7.665, 0.0, 1.916], [0.0, 3.613, 1.916], [-5.11, 0.0, 1.916], [-5.11, 3.613, 1.916], [-2.555, 0.0, 1.916], [-2.555, 3.613, 1.916], [-5.11, 6.323, 3.194], [0.0, 2.71, 3.194], [-2.555, 6.323, 3.194], [-5.11, 2.71, 3.194], [0.0, 6.323, 3.194], [-2.555, 2.71, 3.194], [-6.387, 1.807, 3.194], [1.278, 5.42, 3.194], [-3.832, 1.807, 3.194], [-3.832, 5.42, 3.194], [-1.278, 1.807, 3.194], [-1.278, 5.42, 3.194], [-5.108, -0.0, 4.467], [-6.386, 0.903, 4.465], [-3.831, 0.902, 4.464], [1.279, 4.516, 4.468], [-5.108, 3.611, 4.472], [-2.554, -0.002, 4.471], [-1.275, 4.516, 4.468], [-2.553, 3.612, 4.472], [-3.831, 4.514, 4.466], [0.002, -0.001, 4.473], [0.002, 3.614, 4.471], [-1.276, 0.901, 4.472], [-6.384, 1.806, 5.743], [-5.108, 2.709, 5.743], [-3.831, 1.807, 5.74], [-2.554, 6.319, 5.742], [-2.552, 2.703, 5.746], [-0.0, 6.32, 5.746], [1.28, 5.419, 5.748], [-5.107, 6.319, 5.746], [-1.277, 5.414, 5.748], [0.002, 2.706, 5.751], [-3.831, 5.411, 5.749], [-1.276, 1.802, 5.755], [-5.11, 0.01, 6.992], [-6.388, 0.91, 7.014], [-5.108, 3.62, 7.025], [-0.002, 3.62, 7.011], [-2.561, 0.001, 7.017], [-2.555, 3.605, 7.026], [-3.836, 0.907, 7.011], [-7.662, 0.001, 7.024], [1.276, 4.52, 7.021], [-1.279, 4.507, 7.022], [-3.831, 4.513, 7.02], [-1.275, 0.9, 7.042], [-6.374, 1.839, 8.302], [-3.836, 1.834, 8.296], [-5.109, 2.718, 8.299], [1.285, 5.436, 8.315], [-0.017, 6.306, 8.292], [-2.548, 2.678, 8.316], [-1.283, 5.408, 8.322], [-2.554, 6.304, 8.3], [-5.102, 6.328, 8.313], [-3.838, 5.417, 8.328], [-1.286, 1.794, 8.346], [-0.001, 2.706, 8.355], [-5.116, 0.129, 9.338], [0.004, 3.84, 9.388], [-2.598, 0.011, 9.492], [-6.354, 0.888, 9.524], [0.033, 0.071, 9.546], [-3.815, 4.496, 9.511], [-2.552, 3.635, 9.568], [-5.097, 3.688, 9.586], [-3.86, 0.887, 9.544], [-1.275, 4.49, 9.571], [1.266, 4.559, 9.595], [-1.312, 0.796, 9.646], [-5.322, 1.79, 11.168], [1.349, 6.214, 11.288], [-2.62, 1.559, 11.272], [-3.759, 4.133, 11.477], [-1.235, 5.939, 11.664], [-3.94, 6.745, 11.879], [1.43, 3.846, 12.595], [-1.399, 3.345, 12.671], [-4.119, 2.341, 13.361], [0.41, 1.529, 13.374], [-2.099, 0.418, 13.564], [-2.321, 7.137, 13.992], [-5.166, 5.925, 14.131], [-0.219, 5.058, 14.268], [-3.039, 4.374, 14.785], [-5.703, 3.336, 15.296], [-0.897, 2.568, 15.455], [-3.774, 1.574, 15.846], [-6.612, 0.743, 15.91], [0.804, 7.142, 16.171], [-1.811, 6.061, 16.446], [-4.533, 5.484, 16.921], [0.261, 4.459, 17.131], [-2.583, 3.42, 17.38], [-5.308, 2.836, 17.896], [-0.258, 1.775, 18.044], [-3.067, 0.909, 18.411], [-3.398, 7.291, 18.609], [1.398, 6.31, 18.791], [-1.463, 5.565, 19.069], [-4.107, 4.516, 19.553], [0.767, 3.854, 20.001]]}}], "notes_on_the_results": {"notes": ["the search could add or remove atoms at the chemical potentials given, as if from a reservoir, and the interface energy includes what that gained; had the two crystals been their only source, with pure elements left over, the same cells would give 3.84 J/m², or less if those elements reacted in turn"]}, "run_times": ["structure search with the learned potential PET-MAD, 2 runs (224 to 236 atoms): 1,456 to 1,468 s each on 16 vCPUs (AMD EPYC).", "r²SCAN relaxation in our DFT code, 2 runs (224 to 236 atoms): 418 to 448 s each on 16 vCPUs (AMD EPYC, Intel Xeon).", "r²SCAN single point in our DFT code (224 atoms): 955 s on 16 vCPUs (AMD EPYC).", "r²SCAN single point in our DFT code (236 atoms): 383 s on 16 vCPUs (Intel Xeon)."]}